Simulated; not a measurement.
{"formula": "Ba3Al10GeO20", "space_group": "C2/m", "property": "electronic permittivity and Born charges", "method": {"name": "HSE06 perturbation theory, with the ions held, on the structure from r²SCAN", "program": "dft", "known_error": "In our tests of HSE06 on 19 crystals without moments, the electronic permittivity was typically 2% from the measured one, and at worst 35% too low."}, "notes": ["The indices and the reflectance, at normal incidence, hold well below the gap and above the vibrations, and the polarisability is by Clausius and Mossotti's relation. A single permittivity is a mean over directions, and the single index and the reflectance follow from the mean electronic permittivity. The principal indices are listed lowest first, and the birefringence is their spread.", "Tensors have x along a and y in the plane of a and b, and a Born tensor is that of the atom at its site's listed position, with a row for each direction of the field. An element's sites are numbered in the structure's order.", "The structure's stability wasn't tested in HSE06.", "The remaining notes are on the crystal's structure and ground state.", "The gap in r²SCAN is typically 20 to 30% too narrow, by our tests."], "structure": {"cell": {"a": 15.6, "b": 11.344, "c": 4.956, "beta": 107.66}, "sites": [["Ba", "2a", 0, 0, 0], ["Ba", "4i", 0.2785, 0, 0.2527], ["Al", "4h", 0, 0.366, 0.5], ["Al", "8j", 0.1359, 0.2888, 0.1656], ["Al", "8j", 0.1466, 0.14, 0.6609], ["Ge", "2b", 0, 0.5, 0], ["O", "4i", 0.1056, 0, 0.5364], ["O", "4i", 0.4376, 0, 0.6157], ["O", "8j", 0.0693, 0.3809, 0.8922], ["O", "8j", 0.0855, 0.2569, 0.4387], ["O", "8j", 0.138, 0.1526, 0.0039], ["O", "8j", 0.2392, 0.3572, 0.3091]], "relaxed_in": "r²SCAN", "starting_structure": "a guess, made by putting other elements into another crystal's structure, and relaxing or resizing it with learned potentials"}, "values": {"electronic_permittivity": 2.94, "refractive_index": 1.71, "principal_refractive_indices": [1.702, 1.712, 1.73], "birefringence": 0.028, "reflectance_below_the_gap": 0.069, "electronic_polarisability_Å3_per_formula_unit": 39.2, "electronic_permittivity_tensor": [[2.93, 0, 0], [0, 2.9, 0], [0, 0, 2.99]], "born_charges_e": [{"site": "Ba1", "mean": 2.72, "tensor": [[3.0, 0, 0.21], [0, 2.43, 0], [0.2, 0, 2.74]]}, {"site": "Ba2", "mean": 2.7, "tensor": [[2.86, 0, 0.11], [0, 2.4, 0], [0.14, 0, 2.84]]}, {"site": "Al1", "mean": 3.0, "tensor": [[2.9, 0, -0.21], [0, 2.94, 0], [-0.13, 0, 3.16]]}, {"site": "Al2", "mean": 2.66, "tensor": [[2.56, -0.13, 0.14], [-0.12, 2.77, -0.06], [0.05, -0.02, 2.64]]}, {"site": "Al3", "mean": 2.61, "tensor": [[2.54, -0.1, -0.05], [-0.08, 2.68, -0.08], [-0.04, -0.04, 2.6]]}, {"site": "Ge", "mean": 3.77, "tensor": [[3.6, 0, -0.28], [0, 3.71, 0], [-0.25, 0, 3.98]]}, {"site": "O1", "mean": -1.93, "tensor": [[-1.59, 0, -0.13], [0, -2.24, 0], [-0.11, 0, -1.97]]}, {"site": "O2", "mean": -2.03, "tensor": [[-1.89, 0, -0.18], [0, -1.86, 0], [-0.11, 0, -2.35]]}, {"site": "O3", "mean": -1.97, "tensor": [[-1.91, 0.45, -0.06], [0.42, -1.89, 0.09], [-0.09, 0.11, -2.12]]}, {"site": "O4", "mean": -1.9, "tensor": [[-1.89, 0.38, 0.2], [0.38, -1.98, 0.26], [0.16, 0.27, -1.84]]}, {"site": "O5", "mean": -1.96, "tensor": [[-1.77, 0.14, 0.15], [0.08, -2.08, -0.18], [0.15, -0.17, -2.03]]}, {"site": "O6", "mean": -1.93, "tensor": [[-2.34, -0.15, -0.15], [-0.12, -1.66, -0.1], [-0.11, -0.13, -1.78]]}]}, "ground_state": {"method": "r²SCAN", "program": "dft", "energy_above_hull_meV_per_atom": 0, "magnetic_order": "none"}, "run_times": {"this_property": ["HSE06 single point (34 atoms, 9 k-points): 19 s on 16 vCPUs (Intel Xeon).", "HSE06 DFPT permittivity and Born charges with their ground state (34 atoms, 9 k-points, further k-points of its own for the field's response): 2.5 min on 16 vCPUs (Intel Xeon).", "Together these used 45 vCPU-minutes."]}}